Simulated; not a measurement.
{"property": "core-level binding energies and their shifts (XPS)", "surface": "bare Mo(110)", "species": "CoCp(CO)2 (dicarbonyl(cyclopentadienyl)cobalt), adsorbed whole. Its Co is bonded to 3 Mo of the surface; 2 of its C are each bonded to 3 Mo of the surface; 2 of its O are each bonded to 2 Mo of the surface.", "structure_from": "r²SCAN+rVV10 in our DFT code relaxed it, after a search with a learned potential. It's the lowest structure found in which the adsorbate stays whole, and its reactions, which may lead lower, weren't searched for. In that functional it lies at -4.54 eV from the clean slab and the free adsorbate.", "series": ["Core levels after adsorption of compounds of Co on bare Mo(110), changing the ligands", "Core levels after adsorption of CoCp(CO)2 on the close-packed faces of bare metals, changing the metal", "Core levels after adsorption of CoCp(CO)2 on the metals, nitrides and oxides that meet in selective deposition, changing the surface"], "slab": "The slab was cut from the bulk crystal, with 4 atomic layers. The lowest 2 are held at the bulk's places. Here its cell has 64 Mo, Co, 7 C, 5 H and 2 O in all, on 1.12 nm², which makes 0.89 of the added species per nm².", "definition": "A binding energy is the energy that takes one electron out of that atom's core shell, with the other electrons relaxed and the nuclei held, as in the main line of an X-ray photoelectron spectrum (XPS). It counts from the Fermi level. For a shift from a gas, the clean face's work function is added. A shift is this line less the other, so that a positive one is a higher binding energy. Its initial-state part is the change in the depth of the shell's Kohn–Sham level without a hole, and its final-state part is the rest, which is negative where the hole is better screened. Satellites, multiplets and vibrations are left out.", "method": "Plane-wave PAW DFT in VASP 6.6.1, in r²SCAN, RPBE and PBEsol, all on that one structure, with a cutoff of 450 eV, real-space projectors, Gaussian smearing of 0.15 eV, a Γ-centred 3×3 mesh, and the Coulomb kernel cut off across the vacuum. The PAW files are Mo_sv, Co, C, H and O. Each energy is the difference of two self-consistent total energies, with and without the hole (ΔSCF). The hole is spherical and has no spin, and the rest of the core is frozen. The runs have no spin. The electron goes to the Fermi level. Our own classical correction, for a charge and its mirror image with the calculated dipole, takes out the repulsion of the hole's periodic images. Charges are Bader's, from critic2, and count the hole's own. They're only a rough guide to a shift, since a hole makes its atom's basin swell, and the border between two atoms of one element moves easily. So a species' gain of Bader electrons overstates what the hole draws from the slab, most of all where its atom is bonded to the surface. A bond here is a distance within about 0.4 Å of the sum of two covalent radii.", "scale": "The calculation gives only differences, so each functional is made to match one measured line of each element, which no shift depends on: Co 2p3/2 at 778.06 eV from the Fermi level in CoTe₂ (as given by Shelke et al., 2025); O 1s at 539.9 eV in H2O gas (as given by Ozaki et al., 2016); C 1s at 290.84 eV in CH4 gas (as given by Wang and Chong, 2025); Mo 3d5/2 at 227.9 eV from the Fermi level in molybdenum (as given by the X-Ray Data Booklet).", "known_errors": "Our lab check was on faces of metals, clean and with atoms or small molecules. r²SCAN missed 19 measured shifts of the substrate's own top atoms by 0.07 eV on average, or 20% of their mean size (RPBE by 0.06 eV and PBEsol by 0.06 eV), and by 0.1 at most, and had the right sign in 15 of the 15 of 0.2 eV or more. It missed 34 binding energies by 0.20 eV on average, or 0.05% (RPBE by 0.26 eV and PBEsol by 0.27 eV), and by 0.7 at most. In a change of those from one species or surface to another it missed by 0.29 eV, or 23% of the changes' mean size. That met our own marks. It had no case like this one, with such a species on this sort of substrate, so these values' errors may be larger. A transition metal's own line in a compound is less sure: r²SCAN missed 6 measured shifts of Ti, Cr, Fe and Co between gases by 0.45 eV on average, or 18% (HSE06 by 0.30 eV). The scale of Co is set in a metallic crystal, and carries over to other materials less well. On such scales r²SCAN's binding energies of gases were off from measurements by -0.1 to +0.1 eV for Sn, -1.2 to -0.3 eV for Ti, -1.1 to -0.3 eV for Cr, +0.3 to +0.4 eV for Fe and +0.2 to +0.9 eV for Co (at most 0.3%), and no other element was tested. A distance between such a line and another element's has that error too, and shifts between like compounds should be surer. On the molecules by which we chose the PAW files, r²SCAN's shifts differed on average from those of all-electron PySCF, whose whole core relaxes, by 0.04 eV for Co (5%; 2 molecules; 0.17 eV in the final-state part alone), 0.03 eV for O (2%; 8 molecules; 0.05 eV in the final-state part alone), 0.05 eV for C (1%; 10 molecules; 0.03 eV in the final-state part alone) and 0.17 eV for Mo (3%; 4 molecules; 0.04 eV in the final-state part alone). In tests on Al, Cu or Ru, a line moved by 0.02 eV on average and 0.07 at most with the holes twice as far apart, at the same coverage (6 holes, in PBEsol); by 0.01 eV on average and 0.02 at most with a finer k-mesh (6 holes, in PBEsol); by 0.04 eV on average and 0.14 at most with a cutoff of 600 eV and exact projectors (6 holes, in r²SCAN). At the top of a tall species the holes' distance moved one by 0.11 eV. No thicker slab of a metal was tested. No shift of a surface species from a free molecule was checked against measurements, and such a one also has the error of the face's vacuum level. The lines are for this coverage, and include the field of the species in the other cells. In three PBEsol tests outside metals, a quarter of the coverage moved a line by 0.14 to 0.37 eV, or 14 to 27% of the species' change to the vacuum level. A line also depends on its structure: bonds 0.02 Å shorter moved one molecule's Hf 4f by 0.22 eV.", "substrate": {"about": "Its own lines are of a hole in a supercell of 64 atoms of the bulk crystal, at the slab's calculated lattice. The scales' crystals have lattices of their own, so even a pure metal's line can differ a little from the one that sets its scale.", "binding_energy_eV": {"Mo 3d5/2": {"r²SCAN": 227.9, "RPBE": 227.9, "PBEsol": 227.9}}, "clean_face's_work_function_eV": {"r²SCAN": 4.63, "RPBE": 4.45, "PBEsol": 4.74}, "work_function_with_the_species_in_r²SCAN_eV": 3.98}, "lines": [{"line": "Co 2p3/2", "atom": "Co1", "which_is": "Co in CoCp(CO)2, bonded to 7 C, and to 3 Mo of the surface", "atoms_like_it_with_itself": 1, "bond_lengths_ang": {"C": "1.91 to 2.09", "surface Mo": [2.59, 2.78, 2.78]}, "height_over_the_clean_face's_outermost_heavy_atom_ang": 2.1, "binding_energy_eV": {"r²SCAN": 779.18, "RPBE": 779.21, "PBEsol": 779.24}, "shifts": [{"from": "free CoCp(CO)2's Co bonded to 7 C", "eV": {"r²SCAN": -2.66, "RPBE": -2.68, "PBEsol": -2.45}, "initial-state_part_in_r²SCAN_eV": 0.64, "final-state_part_in_r²SCAN_eV": -3.3}], "in_r²SCAN": {"bader_charge_without_and_with_the_hole_e": [0.44, 0.34], "species'_gain_of_bader_electrons_with_the_hole": 0.99, "correction_for_the_hole's_images_already_included_eV": 0.0}}, {"line": "O 1s", "atom": "O2", "which_is": "O in CoCp(CO)2, bonded to C, and to 2 Mo of the surface", "atoms_like_it_with_itself": 2, "bond_lengths_ang": {"C": [1.34], "surface Mo": [2.18, 2.3]}, "height_over_the_clean_face's_outermost_heavy_atom_ang": 1.8, "binding_energy_eV": {"r²SCAN": 531.23, "RPBE": 531.28, "PBEsol": 531.45}, "shifts": [{"from": "free CoCp(CO)2's O bonded to C", "eV": {"r²SCAN": -3.16, "RPBE": -3.14, "PBEsol": -2.89}, "initial-state_part_in_r²SCAN_eV": 0.09, "final-state_part_in_r²SCAN_eV": -3.25}], "in_r²SCAN": {"bader_charge_without_and_with_the_hole_e": [-1.16, -0.77], "species'_gain_of_bader_electrons_with_the_hole": 0.81, "correction_for_the_hole's_images_already_included_eV": 0.0}}, {"line": "C 1s", "atom": "C3", "which_is": "C in CoCp(CO)2, bonded to O and Co, and to 3 Mo of the surface", "atoms_like_it_with_itself": 2, "bond_lengths_ang": {"O": [1.34], "Co": [1.91], "surface Mo": [2.09, 2.18, 2.33]}, "height_over_the_clean_face's_outermost_heavy_atom_ang": 1.3, "binding_energy_eV": {"r²SCAN": 284.61, "RPBE": 284.69, "PBEsol": 284.91}, "shifts": [{"from": "free CoCp(CO)2's C bonded to O and Co", "eV": {"r²SCAN": -3.59, "RPBE": -3.4, "PBEsol": -3.21}, "initial-state_part_in_r²SCAN_eV": 0.11, "final-state_part_in_r²SCAN_eV": -3.7}], "in_r²SCAN": {"bader_charge_without_and_with_the_hole_e": [-0.1, -0.66], "species'_gain_of_bader_electrons_with_the_hole": 1.08, "correction_for_the_hole's_images_already_included_eV": 0.0}}, {"line": "C 1s", "atom": "C4", "which_is": "C in CoCp(CO)2, bonded to H, 2 C and Co", "atoms_like_it_with_itself": 5, "bond_lengths_ang": {"H": [1.08], "C": [1.43, 1.43], "Co": [2.09]}, "height_over_the_clean_face's_outermost_heavy_atom_ang": 3.4, "binding_energy_eV": {"r²SCAN": 284.58, "RPBE": 284.55, "PBEsol": 284.62}, "shifts": [{"from": "free CoCp(CO)2's C bonded to H, 2 C and Co", "eV": {"r²SCAN": -1.69, "RPBE": -1.8, "PBEsol": -1.66}, "initial-state_part_in_r²SCAN_eV": 0.73, "final-state_part_in_r²SCAN_eV": -2.42}], "in_r²SCAN": {"bader_charge_without_and_with_the_hole_e": [-0.17, -1.25], "species'_gain_of_bader_electrons_with_the_hole": 0.75, "range_of_the_like_atoms'_initial-state_shifts_from_this_one_eV": [-0.14, 0.06], "correction_for_the_hole's_images_already_included_eV": -0.02}}, {"line": "Mo 3d5/2", "atom": "Mo5", "which_is": "surface Mo bonded to 10 Mo, and to 2 C and Co of the species", "atoms_like_it_with_itself": 1, "bond_lengths_ang": {"Mo": "2.63 to 3.18", "species C": [2.09, 2.09], "species Co": [2.59]}, "height_over_the_clean_face's_outermost_heavy_atom_ang": -0.1, "binding_energy_eV": {"r²SCAN": 227.48, "RPBE": 227.49, "PBEsol": 227.48}, "shifts": [{"from": "the substrate's own line", "eV": {"r²SCAN": -0.41, "RPBE": -0.4, "PBEsol": -0.42}, "initial-state_part_in_r²SCAN_eV": -0.42, "final-state_part_in_r²SCAN_eV": 0.01}], "in_r²SCAN": {"bader_charge_without_and_with_the_hole_e": [0.37, -0.11], "correction_for_the_hole's_images_already_included_eV": 0.0}}, {"line": "Mo 3d5/2", "atom": "Mo6", "which_is": "surface Mo bonded to 10 Mo, and to C and O of the species", "atoms_like_it_with_itself": 2, "bond_lengths_ang": {"Mo": "2.66 to 3.18", "species C": [2.18], "species O": [2.18]}, "height_over_the_clean_face's_outermost_heavy_atom_ang": 0.0, "binding_energy_eV": {"r²SCAN": 227.92, "RPBE": 227.9, "PBEsol": 227.9}, "shifts": [{"from": "the substrate's own line", "eV": {"r²SCAN": 0.03, "RPBE": 0.01, "PBEsol": 0.01}, "initial-state_part_in_r²SCAN_eV": 0.12, "final-state_part_in_r²SCAN_eV": -0.09}], "in_r²SCAN": {"bader_charge_without_and_with_the_hole_e": [0.33, -0.12], "correction_for_the_hole's_images_already_included_eV": 0.0}}, {"line": "Mo 3d5/2", "atom": "Mo7", "which_is": "surface Mo bonded to 10 Mo, and to C and Co of the species", "atoms_like_it_with_itself": 2, "bond_lengths_ang": {"Mo": "2.70 to 3.21", "species C": [2.33], "species Co": [2.78]}, "height_over_the_clean_face's_outermost_heavy_atom_ang": 0.1, "binding_energy_eV": {"r²SCAN": 227.88, "RPBE": 227.84, "PBEsol": 227.85}, "shifts": [{"from": "the substrate's own line", "eV": {"r²SCAN": -0.02, "RPBE": -0.05, "PBEsol": -0.04}, "initial-state_part_in_r²SCAN_eV": 0.11, "final-state_part_in_r²SCAN_eV": -0.13}], "in_r²SCAN": {"bader_charge_without_and_with_the_hole_e": [0.24, -0.21], "correction_for_the_hole's_images_already_included_eV": 0.0}}, {"line": "Mo 3d5/2", "atom": "Mo8", "which_is": "surface Mo bonded to 10 Mo, and to O of the species", "atoms_like_it_with_itself": 2, "bond_lengths_ang": {"Mo": "2.65 to 3.24", "species O": [2.29]}, "height_over_the_clean_face's_outermost_heavy_atom_ang": 0.1, "binding_energy_eV": {"r²SCAN": 227.87, "RPBE": 227.84, "PBEsol": 227.85}, "shifts": [{"from": "the substrate's own line", "eV": {"r²SCAN": -0.03, "RPBE": -0.06, "PBEsol": -0.05}, "initial-state_part_in_r²SCAN_eV": 0.12, "final-state_part_in_r²SCAN_eV": -0.15}], "in_r²SCAN": {"bader_charge_without_and_with_the_hole_e": [0.21, -0.21], "correction_for_the_hole's_images_already_included_eV": 0.0}}], "agreement_of_the_functionals": {"shifts_whose_sign_they_agree_on": 5, "shifts_whose_sign_they_disagree_on": 0, "other_shifts_within_0.1_eV_of_zero_in_one_or_more": 3, "their_mean_span": "0.14 eV, or 10% of the shifts' mean size"}, "clean_face's_top_atoms'_binding_energies_in_r²SCAN_eV": ["Mo bonded to 10 Mo, 0.0 Å deep: 227.71", "Mo bonded to 14 Mo, 2.1 Å deep: 228.03"], "structure": {"about": "In Å, with z along the outward normal. The atoms with lines are numbered, and the rest of the species and the slab's nearest atoms follow.", "cell_ang": [[10.891, 0.0, 0.0], [-3.63, 10.268, 0.0], [0.0, 0.0, 22.0]], "atoms": ["Co1 0.00 0.00 0.00", "O2 -2.86 -0.67 -0.35", "C3 0.07 1.73 -0.81", "C4 0.88 -1.41 1.27", "Mo5 -1.02 0.72 -2.27", "Mo6 0.90 3.25 -2.12", "Mo7 1.77 0.70 -2.02", "Mo8 -1.87 3.31 -2.01", "C 0.74 0.84 1.74", "C -0.54 0.28 1.99", "C -0.45 -1.11 1.68", "C 1.62 -0.19 1.30", "H 0.99 1.89 1.82", "H -1.42 0.81 2.30", "H -1.27 -1.82 1.73", "H 1.26 -2.38 0.99", "H 2.67 -0.07 1.05", "O -0.33 2.93 -0.35", "C -1.60 -0.66 -0.80", "Mo -2.77 -1.93 -2.12", "Mo -3.74 0.66 -2.01", "Mo -0.07 -1.90 -2.03", "Mo -1.90 -0.64 -4.34", "Mo -0.03 2.01 -4.34", "Mo -4.51 3.19 -2.12", "Mo 3.56 3.24 -2.16", "Mo -2.78 5.83 -2.15", "Mo 1.78 4.56 -4.30", "Mo 4.47 0.68 -2.15", "Mo -0.96 4.54 -4.26", "Mo 2.65 -1.87 -2.13", "Mo 0.84 -0.60 -4.26", "Mo 2.67 1.98 -4.29", "Mo -2.79 1.97 -4.27", "Mo -0.07 5.86 -2.16", "Mo 2.66 5.82 -2.17", "Mo -3.68 4.52 -4.27", "Mo 3.55 -0.59 -4.27", "Mo 5.34 -1.89 -2.16"]}, "run_times": ["the ground state of a slab in VASP, in PBEsol and then RPBE and then r²SCAN (79 atoms): 3,833 s on 16 vCPUs (AMD EPYC).", "a core hole of a slab in VASP, in PBEsol and then RPBE and then r²SCAN, 8 runs (79 atoms): 2,163 to 5,046 s each on 16 vCPUs (AMD EPYC, Intel Xeon)."]}